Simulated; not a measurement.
{"formula": "NiTiO3", "space_group": "R-3", "property": "the optical frequencies, with the atoms that move in each", "method": {"name": "lattice dynamics at Γ, starting from the crystal as relaxed in BLYP", "program": "our DFT code", "run_in": "BLYP", "as_run": ["Our DFT code calculated the vibrations at Γ by perturbation theory in BLYP, for the relaxed crystal, in its magnetic order."], "in_general": "The harmonic frequencies at the zone centre of the primitive cell are calculated in the ground state's own method and magnetic order, for a metal or an insulator. They leave out the longitudinal shift, anharmonicity and the rest of the zone, so they can't show that a crystal is stable. Against 15 or more crystals' measurements, r²SCAN's and HSE06's highest frequency was typically 2 or 3% off, more if soft. Our DFT code gives the force constants, or VASP the forces on displaced atoms, from which our own scripts take them. The scripts impose the crystal's symmetry and the acoustic sum rule, and find the modes."}, "notes": ["Our DFT code calculated the vibrations at Γ by perturbation theory in BLYP, for the relaxed crystal, in its magnetic order."], "values": {"lowest_optical_vibration_at_Γ_in_cm⁻¹": 173, "highest_vibration_at_Γ_without_the_longitudinal_shift_in_cm⁻¹": 639}, "structure": {"cell": {"a": 5.107, "c": 14.04}, "sites": [["Ni", "6c", 0, 0, 0.1514], ["Ti", "6c", 0, 0, 0.3581], ["O", "18f", 0.0147, 0.6986, 0.2529]], "relaxed_in": "BLYP", "starting_structure": "a measured one from the Crystallography Open Database"}, "notes_on_the_results": {"notes": ["Optical vibrations at Γ in cm⁻¹, each with the element that has the largest share of its kinetic energy: 173 (84% Ni), 206 (×2, 91% Ni), 209 (×2, 46% Ti), 225 (82% Ti), 259 (56% Ni), 269 (×2, 90% O), 270 (×2, 77% O), 295 (×2, 54% O), 338 (61% O), 368 (99% O), 391 (×2, 94% O), 421 (×2, 70% O), 424 (99% O), 431 (74% O), 499 (×2, 85% O), 555 (×2, 84% O), 624 (95% O), 639 (98% O). In a polar crystal these are the transverse frequencies.", "Each element's frequency in cm⁻¹, if one of its atoms moved in every primitive cell, all in step, with the other atoms held, as a root mean square over sites and directions: Ni 202, Ti 311 and O 418. The root mean square of all the frequencies at Γ, with the three acoustic ones as zero, is 364 cm⁻¹."]}, "run_times": {"this_calculation": ["Our DFT code, BLYP DFPT Γ-point phonons with their ground state (10 atoms, 6×6×6 k-mesh, spin-polarised): 3.5 min on 16 vCPUs (Intel Xeon)."]}}